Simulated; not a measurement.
{"formula": "YOF", "space_group": "Pnma", "property": "relaxed structure and formation energy", "method": {"name": "r²SCAN", "program": "dft", "known_error": "On oxides and halides in our tests, it missed measured formation enthalpies by 0.07 eV per atom and volumes by 1% on average. Its competing phases and elements may have used any of our builds. Put on one zero, their energies agreed within 0.13 meV per atom in nine of ten, but about one magnetic run in fifty ended in another state."}, "notes": ["A learned potential took the relaxation's first steps, and DFT finished it. No distortion of lower symmetry was looked for, except any that an order of spins or orbitals brings, so the crystal may be unstable against one.", "The hull is built from a list of measured and predicted phases of these elements, in the same method. Most of those were relaxed by a learned potential and then loosely by DFT, which in a few left the potential's cell as it was.", "In our tests the cohesive energies of 22 transition metals missed by 0.4 eV per atom on average, and a compound carries its elements' errors in proportion.", "The formation energy is relative to hcp Y (ferromagnetic in r²SCAN, unlike the real metal; the moments lower that metal by about 40 meV per Y atom), O₂ molecules and F₂ molecules.", "The gap in r²SCAN is typically 20 to 30% too narrow, by our tests."], "values": {"formation_energy_eV_per_atom": -4.19, "energy_above_hull_meV_per_atom": 19, "cohesive_energy_eV_per_atom": 6.8, "band_gap_eV": 5.62, "gap_is_direct": true, "least_direct_gap_eV": 5.62, "density_g_per_cm3": 5.0, "volume_Å3_per_atom": 13.72, "magnetic_order": "none", "dimensions_of_bonding": 3, "is_polar": false, "nearest_neighbours_Å": {"Y–O": 2.23, "Y–F": 2.34}, "neighbours": {"Y": "4 O (1 at 2.23, 1 at 2.24 and 2 at 2.26 Å) and 3 F (1 at 2.34 and 2 at 2.39 Å)", "O": "4 Y (1 at 2.23, 1 at 2.24 and 2 at 2.26 Å)", "F": "3 Y (1 at 2.34 and 2 at 2.39 Å)"}, "shortest_distances_of_other_pairs_Å": {"Y–Y": 3.52}, "lowest_mixture_of_other_formulas": [{"formula": "Y7O6F9", "space_group": "C2", "share_of_atoms": 0.815, "formation_energy_eV_per_atom": -4.252, "structure_is_from": "the Materials Project"}, {"formula": "Y2O3", "space_group": "Ia-3", "share_of_atoms": 0.185, "formation_energy_eV_per_atom": -3.871, "structure_is_from": "the Materials Project"}], "energy_above_that_mixture_meV_per_atom": -8}, "measured": ["Measured on YOF (R-3m): band gap 7.2 eV (powder).", "Measured on YOF (phase not stated): density 5.18 g/cm³.", "Measured on YOF (R-3m): formation enthalpy -1235 kJ/mol (powder, 298 K, oxide melt drop solution calorimetry).", "Measured on YOF (R-3m): formation enthalpy -1235 kJ/mol, or -4.266 eV/atom (powder, 298 K, oxide melt drop solution calorimetry).", "Measured on YOF (R-3m): volume 13.10 Å³/atom (diffraction)."], "structure": {"cell": {"a": 10.961, "b": 3.697, "c": 4.064}, "sites": [["Y", "4c", 0.1014, 0.25, 0.2467], ["O", "4c", 0.0165, 0.25, 0.7449], ["F", "4c", 0.2736, 0.25, 0.5884]], "relaxed_in": "r²SCAN", "before_relaxation": {"source": "a calculated one from the Alexandria database", "space_group": "Pnma", "cell": {"a": 11.084, "b": 3.732, "c": 4.113}, "sites": [["Y", "4c", 0.1007, 0.25, 0.2463], ["O", "4c", 0.0161, 0.25, 0.7445], ["F", "4c", 0.2746, 0.25, 0.5775]]}}, "notes_on_the_results": {"notes": ["Through its 4 O and 3 F, Y shares edges with 6 Y, and corners with 6 Y.", "The crystal lies 19 meV per atom above another structure of this formula, a measured one (COD 2106385) in space group R-3m. That structure has a formation energy of −4.209 eV per atom and 13.1 Å³ per atom, and is listed with 6 atoms in its primitive cell. On its own mesh of k-points, that structure's gap is 5.6 eV in r²SCAN.", "No moments survive from a start with parallel spins.", "The band gap is direct, at Γ."]}, "run_times": {"relaxation_and_ground_state": ["The learned potential PET-MAD, first guess at the structure, which DFT may not use (12 atoms): 19 s on 4 vCPUs (AMD EPYC).", "r²SCAN single point, 2 runs (12 atoms): 6 s (240 k-points) and 11 s (60 k-points, spin-polarised) on 4 vCPUs (AMD EPYC).", "r²SCAN relaxation (12 atoms, 60 k-points, 5 steps): 11 s on 4 vCPUs (AMD EPYC).", "r²SCAN single point with band energies, 2 runs (12 atoms, 60 k-points): 4 s (bands at 5 k-points) and 7 s (bands at 100 k-points) on 4 vCPUs (AMD EPYC).", "Together these used 3.9 vCPU-minutes."]}}